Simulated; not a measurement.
{"formula": "Pu3I3Cl5", "space_group": "Amm2", "property": "magnetic ground state among collinear orders", "method": {"name": "r²SCAN+rVV10", "program": "dft", "known_error": "On compounds of Ce, Yb and the actinides in our tests, it told rightly whether a magnet has a net moment or is an antiferromagnet in 29 of 41, and gave moments to 30 of 43 that have no magnetic order. Its competing phases and elements may have used any of our builds. Put on one zero, their energies agreed within 0.13 meV per atom in nine of ten, but about one magnetic run in fifty ended in another state."}, "notes": ["The moments are spins alone, and a site's is that within a sphere whose radius is about 0.4 of its atom's shortest bond.", "A label such as Pu2 counts that element's sites, in the structure's order.", "The values with spin–orbit coupling rest on a further run, with no atom moved and the spins started along c. All the others leave it out. A small change in an actinide's spin doesn't show that the coupling matters little.", "The polarisation is averaged over about 0.1 eV.", "The moments on plutonium are the spins alone, without the orbital moment, which opposes the spin and is usually as large or larger. The real moments on plutonium, and their order, may be quite different, and in many such metals they vanish. With five 5f electrons plutonium's real moment is about 1 μB at most, and with six it is zero, so a larger spin here doesn't mean a larger real moment.", "Without a U, r²SCAN+rVV10 can turn an insulating oxide or halide with moments into a metal.", "r²SCAN+rVV10 can give a metal moments that are too large, or that the real one lacks, and can choose the wrong order."], "caution": "Some of these results are doubtful; see the notes after them.", "values": {"magnetic_order": "ferrimagnetic", "kind_of_order_is_decided_in_this_method": true, "net_moment_μB_per_formula_unit": 5.36, "magnetisation_T": 0.15, "site_moments_μB": {"Pu2": 4.99, "Pu1": -4.98, "I2": -0.04, "I1": 0.04}, "spin_polarisation_at_fermi_level_percent": 32, "with_spin_orbit": {"sizes_of_spin_moments_μB": {"Pu": 4.83}, "net_spin_moment_μB_per_formula_unit": 5.2}, "without_it_on_the_same_k_points": {"sizes_of_spin_moments_μB": {"Pu": 4.99}, "net_spin_moment_μB_per_formula_unit": 5.38}, "list_of_orders": [{"order": "spins opposed in 1/3 of the Pu–Pu pairs at 4.83 Å, 2/3 at 5.46 Å and none at 6.16 Å", "energy_meV_per_magnetic_atom": -3.5}, {"order": "the ground state's order (spins opposed in 2/3 of the Pu–Pu pairs at 4.83 Å, 2/3 at 5.46 Å and none at 6.16 Å)", "energy_meV_per_magnetic_atom": -1.2}, {"order": "spins opposed in 2/3 of the Pu–Pu pairs at 4.83 Å, none at 5.46 Å and none at 6.16 Å", "energy_meV_per_magnetic_atom": -0.3}, {"order": "parallel spins", "energy_meV_per_magnetic_atom": 0}]}, "structure": {"cell": {"a": 6.174, "b": 14.787, "c": 8.925}, "sites": [["Pu", "2a", 0, 0, 0], ["Pu", "4d", 0, 0.1865, 0.4897], ["I", "2b", 0.5, 0, 0.034], ["I", "4e", 0.5, 0.1955, 0.4839], ["Cl", "2a", 0, 0, 0.4652], ["Cl", "4d", 0, 0.1428, 0.8003], ["Cl", "4d", 0, 0.1548, 0.1741]], "relaxed_in": "r²SCAN+rVV10", "starting_structure": "a calculated one from the Alexandria database"}, "ground_state": {"method": "r²SCAN+rVV10", "program": "dft", "energy_above_hull_meV_per_atom": 85}, "notes_on_the_results": {"notes": ["By their coarse meshes of k-points, the list's energies can be several meV off.", "The crystal's relaxation moved far from the starting structure.", "The crystal's relaxation began in space group P-62m with 11 atoms in the primitive cell, and didn't keep that symmetry.", "A partly filled 5f shell has several states in r²SCAN, and a calculation can end in one that is up to 0.1 eV per atom above the lowest, with another gap and another ranking of the magnetic orders. In our tests, r²SCAN's volumes for metals with moments on plutonium ran from 6% too small to 10% too large. An order of the 5f electrons can distort a crystal far more here than it really does: in our tests it strained a cubic one by 3.5%. In our tests, r²SCAN put plutonium's dihalides, Pu₂Cl₅ and Pu₂Br₅ 50 to 150 meV per atom below mixtures of the metal and the trihalide. That is doubtful, since a study of the phase diagram of Pu and PuCl₃ found no lower chloride (Los Alamos report LADC-5728).", "Spins are opposed in all of the Pu1–Pu2 pairs at 4.64 Å and in none of the Pu2–Pu2 pairs at 4.84 Å. The pairs that I or Cl bridges at over 140° are Pu–Cl–Pu at 5.32 Å (143°), all opposed; Pu–Cl–Pu at 5.52 Å (171°), all parallel; and Pu–I–Pu at 6.17 Å (169 to 175°), all parallel.", "This is the lowest state found from nine collinear starts. The list's distances and energies, per Pu, are from rougher runs with fewer k-points, on the structure relaxed from parallel spins. With the two compared states relaxed and with the full k-points, this state lies 5.7 meV per Pu below parallel spins. The order that is lowest in the list ends 4.5 meV per Pu above this one. The list leaves out further states, from +5.4 up.", "It isn't a half-metal: the minority spin has a gap of 0.49 eV, but the Fermi level lies 0.07 eV above it. DFT can miss strong correlation in the 5f bands of plutonium, so the real states at the Fermi level may be quite different."]}}